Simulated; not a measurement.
{"formula": "La8Co3Zn2", "space_group": "P2/m", "property": "orbital make-up of the electronic states", "method": {"name": "r²SCAN, with Löwdin's projections of the states", "program": "our DFT code", "known_error": "In our tests on 61 crystals, our DFT code and VASP agreed within 0.05 eV on a centre and 1 point on a share nine times in ten, but another choice of orbitals often changes a share by 10 to 60% of itself, and typically moves a centre by 0.1 eV, or by 0.3 for an early metal's d and 0.7 for a metal's p."}, "notes": ["Our DFT code projects the states on free atoms' orbitals, made orthogonal by Löwdin's method, and our own script averages over energy, so counts and shares are approximate.", "A shell's centre is the mean energy of the middle 80% of its filled states, over all its element's atoms, and its marks are the means around their 10% and 90% points. Its count includes its share of the bonds, so a formally empty shell has one too.", "In our tests against measurement (in arXiv:1505.05245 and arXiv:2007.11150), r²SCAN put the d states of Zn and Cd 1.6 to 3.2 eV too high.", "Energies are from the Fermi level, and states are counted down to −12 eV, or −17 for La 5d and Zn 3d. A shell may have gaps between its marks, so its centre is a mean and needn't be a level. Weight in a distant band can pull a mark far out, and the centre too.", "Densities of states are of both spins, and are converged to about 5%, except beside narrow peaks and in dips. Those at the Fermi level are averaged over about 0.1 eV, so beside a steep edge they take in its tail.", "The rest of the states lies in shells that aren't named, such as most elements' outer s, or in no orbital, as between the atoms. Most metals' empty p shells aren't projected on, so their neighbours' counts and shares take in part of that weight.", "The d shell of La is wide enough to take in part of the neighbours' states, so its weight in the filled states and at the Fermi level can be too high.", "The f shell of La is empty in the free atom, so its count is mixed in from other states, and its weight in the filled states and at the Fermi level depends much on the projection.", "The remaining notes are on the crystal's structure and ground state.", "r²SCAN puts the magnetic metals Cr, Fe and Co too low in energy beside many of their compounds, so one that has been made can seem unstable, most of all where that element is among its competing phases."], "structure": {"cell": {"a": 8.154, "b": 4.966, "c": 9.6, "beta": 101.36}, "sites": [["La", "2m", 0.1721, 0, 0.4188], ["La", "2m", 0.3096, 0, 0.0975], ["La", "2n", 0.0142, 0.5, 0.8226], ["La", "2n", 0.417, 0.5, 0.6574], ["Co", "1a", 0, 0, 0], ["Co", "2n", 0.2973, 0.5, 0.3115], ["Zn", "2m", 0.2135, 0, 0.7654]], "relaxed_in": "r²SCAN", "starting_structure": "a calculated one from the Alexandria database"}, "values": {"filled_shells": {"La 5d": {"electrons_per_atom": 2.4, "centre_eV": -1.46, "lower_mark_eV": -3.1, "upper_mark_eV": -0.3}, "La 4f": {"electrons_per_atom": 0.2, "centre_eV": -1.38, "lower_mark_eV": -2.4, "upper_mark_eV": -0.3}, "Co 3d": {"electrons_per_atom": 7.9, "centre_eV": -1.74, "lower_mark_eV": -2.3, "upper_mark_eV": -1.1}, "Zn 3d": {"electrons_per_atom": 9.9, "centre_eV": -7.28, "lower_mark_eV": -7.3, "upper_mark_eV": -7.2}}, "states_at_the_fermi_level_per_eV_per_atom": 0.67, "mean_states_per_eV_per_atom_in_ranges_from_the_fermi_level": {"−1.5 to 0 eV": 1.12, "−0.3 to 0 eV": 0.8, "0 to 0.3 eV": 0.85, "0 to 1.5 eV": 1.12}, "shares_at_the_fermi_level_percent": {"La 5d": 64, "Co 3d": 10, "La 4f": 7, "the rest": 19}, "states_at_the_fermi_level_per_eV_per_atom_of_its_element": {"La 5d": 0.7, "La 4f": 0.072, "Co 3d": 0.29, "Zn 3d": 0.009}}, "ground_state": {"method": "r²SCAN", "program": "our DFT code", "energy_above_hull_meV_per_atom": 117, "magnetic_order": "none"}, "notes_on_the_results": {"notes": ["Within 1.5 eV of the Fermi level the density of states, per eV and atom and averaged over about 0.1 eV, is highest (2.17) at −1.35 eV. It stays above half of that from −2.53 to −1.12 eV, which reaches beyond those 1.5 eV. Within 1.5 eV of the Fermi level it is lowest (0.66) at −0.05 eV."]}, "run_times": {"this_property": ["Our DFT code, r²SCAN single point with density of states (13 atoms, 140 k-points, 819-point k-mesh for the density of states): 79 s on 16 vCPUs (AMD EPYC)."]}}